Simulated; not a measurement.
{"series": "SiClF3* → SiF3* + Cl* on tetragonal WSi₂(112)", "what_changes": "the layer that covers the face", "about": "These values are gathered from the members' own records, and the series may have further members that aren't given here. A pair of members is compared in the methods that have both. The methods disagree on it if two put it in opposite orders, each by more than any stated margin, and it's otherwise too close to tell if one is within that margin. Signs are counted likewise. A percentage is null where the mean size is within the margin. Agreement between methods doesn't show that they're right.", "quantities": [{"quantity": "the top above the free molecule, in eV", "methods_and_checks": ["Plane-wave PAW DFT. rev-vdW-DF2 made the structures and vibrations, from starts that learned potentials proposed, and r²SCAN+rVV10, optB88-vdW and RPBE are single points on those structures. optB88-vdW is close kin to rev-vdW-DF2, so their agreement shows little. RPBE has no dispersion, so it binds large fragments too weakly, to the slab and to each other. A star marks what is adsorbed. Energies are electronic, with no zero-point energy unless they say so. PET-MAD ran with D3 dispersion. A covered cell keeps its whole layer, and no barrier to getting through that is counted. Against 15 barriers of small molecules on Ru, Rh, Ir and NiAl, derived from measurements (three are those of functionals that match molecular beams, one of them RPBE), the mean absolute error was 0.41 eV (46% of the mean size) in rev-vdW-DF2, 0.50 (55%) in r²SCAN+rVV10, 0.35 (39%) in optB88-vdW and 0.16 (18%) in RPBE. On average rev-vdW-DF2 put the 7 from the gas 0.56 eV (77%) too low, the 5 splittings on the surface 0.29 eV (31%) too low and the 3 recombinations 0.28 eV (22%) too high. In rev-vdW-DF2, 29 differences between them of over 0.2 eV (0.87 on average) were 58% off, and 86% had the right sign. So rev-vdW-DF2 missed our pass mark (0.2 eV and 25%, with differences under 50% off and 85% right in sign). RPBE met it. Trends between faces are barely tested. No measured case had a halogen, a precursor or a large ligand, or was on Mo or a silicide. That check is of clean faces. Among spectators only two values were checked, water's binding among O on Ru and CO's barrier to burning among O on Rh (with 0.44 of a layer, against the measured 0.5), and the mean absolute error was 0.18 eV (20% of the mean size) in rev-vdW-DF2, 0.33 (37%) in r²SCAN+rVV10, 0.18 (21%) in optB88-vdW and 0.27 (30%) in RPBE. These are too few for a pass."], "members": [{"member": "none", "rev-vdW-DF2": 0.22, "r²SCAN+rVV10": 0.28, "optB88-vdW": 0.14, "RPBE": 0.82}, {"member": "F*, 12 in the cell, or 9.6 a nm²", "note": "Its own record lists doubts. ", "rev-vdW-DF2": 1.93, "r²SCAN+rVV10": 1.87, "optB88-vdW": 1.68, "RPBE": 3.05}], "agreement": {"margin": 0.05, "all methods but RPBE": {"on_each_member's_sign": {"agree": 2, "disagree": 0}, "on_each_pair's_order": {"agree": 1, "disagree": 0}}, "all methods": {"on_each_member's_sign": {"agree": 2, "disagree": 0}, "on_each_pair's_order": {"agree": 1, "disagree": 0}}, "r²SCAN+rVV10 against rev-vdW-DF2": {"on_each_member's_sign": {"agree": 2, "disagree": 0}, "on_each_pair's_order": {"agree": 1, "disagree": 0}, "mean_difference": 0.0, "mean_absolute_difference_as_percent_of_the_mean_size": 5.6, "mean_absolute_difference_in_changes_between_members_as_percent_of_their_mean_size": 7.0}, "optB88-vdW against rev-vdW-DF2": {"on_each_member's_sign": {"agree": 2, "disagree": 0}, "on_each_pair's_order": {"agree": 1, "disagree": 0}, "mean_difference": -0.165, "mean_absolute_difference_as_percent_of_the_mean_size": 15.3, "mean_absolute_difference_in_changes_between_members_as_percent_of_their_mean_size": 9.9}, "RPBE against rev-vdW-DF2": {"on_each_member's_sign": {"agree": 2, "disagree": 0}, "on_each_pair's_order": {"agree": 1, "disagree": 0}, "mean_difference": 0.86, "mean_absolute_difference_as_percent_of_the_mean_size": 80.0, "mean_absolute_difference_in_changes_between_members_as_percent_of_their_mean_size": 30.4}}}]}